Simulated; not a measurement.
{"formula": "Ca2AlF7", "space_group": "Pnma", "property": "electric field gradients and quadrupole couplings", "method": {"name": "r²SCAN", "program": "dft", "known_error": "In our tests on 74 crystals, 83 quadrupole couplings of various elements lay typically 10% from the measured ones, and within 25% four times in five, though small ones can be far off."}, "notes": ["The gradients are for atoms at rest. Vzz is the tensor's principal value of largest size. A coupling is the size of eQVzz/h, for the isotope's tabulated quadrupole moment Q (Stone, IAEA, INDC(NDS)-0833, 2021). A site's number counts its element's sites in the structure's order.", "The remaining notes are on the crystal's structure and ground state.", "The gap of a halide in r²SCAN is typically 25 to 35% too narrow, by our tests."], "caution": "Some of these results are doubtful; see the notes after them.", "values": {"sites": {"Ca1": {"Vzz_1e21_V_per_m2": -2.3, "asymmetry": 0.69, "isotope": "43Ca", "quadrupole_coupling_size_MHz": 2.26, "highest_NQR_line_MHz": 0.461}, "Ca2": {"Vzz_1e21_V_per_m2": 2.22, "asymmetry": 0.84, "isotope": "43Ca", "quadrupole_coupling_size_MHz": 2.19, "highest_NQR_line_MHz": 0.433}, "Al": {"Vzz_1e21_V_per_m2": -0.51, "asymmetry": 0.94, "Vzz_axis": "towards a neighbouring F", "isotope": "27Al", "quadrupole_coupling_size_MHz": 1.81, "highest_NQR_line_MHz": 0.483}, "F1": {"Vzz_1e21_V_per_m2": 6.65, "asymmetry": 0.68}, "F2": {"Vzz_1e21_V_per_m2": 6.71, "asymmetry": 0.27}, "F3": {"Vzz_1e21_V_per_m2": -2.26, "asymmetry": 0.85}, "F4": {"Vzz_1e21_V_per_m2": 6.51, "asymmetry": 0.52}, "F5": {"Vzz_1e21_V_per_m2": 5.79, "asymmetry": 0.42}}}, "structure": {"cell": {"a": 7.677, "b": 6.987, "c": 9.525}, "sites": [["Ca", "4c", 0.1161, 0.25, 0.2415], ["Ca", "4c", 0.3044, 0.25, 0.8936], ["Al", "4c", 0.3118, 0.25, 0.5564], ["F", "4c", 0.0331, 0.25, 0.0088], ["F", "4c", 0.0967, 0.25, 0.6263], ["F", "4c", 0.374, 0.25, 0.1281], ["F", "8d", 0.1294, 0.5712, 0.1853], ["F", "8d", 0.2485, 0.5736, 0.9246]], "relaxed_in": "r²SCAN", "starting_structure": "a measured one from the Crystallography Open Database"}, "ground_state": {"method": "r²SCAN", "program": "dft", "energy_above_hull_meV_per_atom": 1, "magnetic_order": "none"}, "notes_on_the_results": {"notes": ["By Löwdin's projections, Al's p orbital along the axis of Vzz holds 0.37 electrons, and the two across it 0.37 each on average. These counts move charge from anions to cations, so they compare only between sites with like neighbours, and to about 0.03 electron. In our tests an imbalance of under 0.2 electron followed the gradient poorly.", "Where the asymmetry is near 1, Vzz's sign and axis say little."]}, "run_times": {"this_property": ["r²SCAN single point with electric field gradients (40 atoms, 72 k-points): 13 s on 16 vCPUs (AMD EPYC).", "r²SCAN single point (40 atoms, 72 k-points): 15 s on 16 vCPUs (AMD EPYC).", "Together these used 7.5 vCPU-minutes."]}}